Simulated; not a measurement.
{"formula": "Nb2PSe10", "space_group": "P2_12_12", "property": "electric field gradients and quadrupole couplings", "method": {"name": "r²SCAN+rVV10", "program": "dft", "known_error": "In our tests on 74 crystals, 83 quadrupole couplings of various elements lay typically 10% from the measured ones, and within 25% four times in five, though small ones can be far off."}, "notes": ["The gradients are for atoms at rest. Vzz is the tensor's principal value of largest size. A coupling is the size of eQVzz/h, for the isotope's tabulated quadrupole moment Q (Stone, IAEA, INDC(NDS)-0833, 2021). A site's number counts its element's sites in the structure's order."], "caution": "Some of these results are doubtful; see the notes after them.", "structure": {"cell": {"a": 13.594, "b": 14.576, "c": 7.462}, "sites": [["Nb", "4c", 0.0835, 0.245, 0.4396], ["Nb", "4c", 0.2118, 0.7486, 0.4361], ["P", "4c", 0.0587, 0.6562, 0.1139], ["Se", "4c", 0.061, 0.621, 0.4018], ["Se", "4c", 0.0666, 0.877, 0.3806], ["Se", "4c", 0.066, 0.8079, 0.6597], ["Se", "4c", 0.078, 0.5354, 0.9273], ["Se", "4c", 0.0747, 0.2641, 0.0714], ["Se", "4c", 0.1493, 0.3581, 0.686], ["Se", "4c", 0.1685, 0.1085, 0.6134], ["Se", "4c", 0.1954, 0.7314, 0.0669], ["Se", "4c", 0.2006, 0.3855, 0.395], ["Se", "4c", 0.2217, 0.1316, 0.3224]], "relaxed_in": "r²SCAN+rVV10", "starting_structure": "a guess, made by putting other elements into another crystal's structure, and relaxing or resizing it with learned potentials"}, "values": {"sites": {"Nb1": {"Vzz_1e21_V_per_m2": -6.07, "asymmetry": 0.9, "Vzz_axis": "at 37° to its shortest bond (to Se)", "isotope": "93Nb", "quadrupole_coupling_size_MHz": 47.0, "highest_NQR_line_MHz": 7.29}, "Nb2": {"Vzz_1e21_V_per_m2": 5.95, "asymmetry": 0.98, "isotope": "93Nb", "quadrupole_coupling_size_MHz": 46.0, "highest_NQR_line_MHz": 7.04}, "P": {"Vzz_1e21_V_per_m2": 1.85, "asymmetry": 0.8}, "Se1": {"Vzz_1e21_V_per_m2": 38.8, "asymmetry": 0.01}, "Se2": {"Vzz_1e21_V_per_m2": 48.2, "asymmetry": 0.29}, "Se3": {"Vzz_1e21_V_per_m2": 41.8, "asymmetry": 0.37}, "Se4": {"Vzz_1e21_V_per_m2": -54.3, "asymmetry": 0.57}, "Se5": {"Vzz_1e21_V_per_m2": 42.0, "asymmetry": 0.71}, "Se6": {"Vzz_1e21_V_per_m2": 42.8, "asymmetry": 0.14}, "Se7": {"Vzz_1e21_V_per_m2": 42.8, "asymmetry": 0.19}, "Se8": {"Vzz_1e21_V_per_m2": 41.8, "asymmetry": 0.67}, "Se9": {"Vzz_1e21_V_per_m2": 42.8, "asymmetry": 0.2}, "Se10": {"Vzz_1e21_V_per_m2": 42.9, "asymmetry": 0.12}}}, "ground_state": {"method": "r²SCAN+rVV10", "program": "dft", "energy_above_hull_meV_per_atom": 0, "magnetic_order": "none"}, "notes_on_the_results": {"notes": ["By Löwdin's projections, Nb1's d orbitals hold 4.12 electrons, and dxy + dx²−y² − (dxz + dyz)/2 − dz² is −0.26, with z along the axis of Vzz; Nb2's d orbitals hold 4.12 electrons, and dxy + dx²−y² − (dxz + dyz)/2 − dz² is +0.31, with z along the axis of Vzz. These counts move charge from anions to cations, so they compare only between sites with like neighbours, and to about 0.03 electron. A positive imbalance makes Vzz more positive, but uneven p orbitals, which aren't counted, often outweigh it.", "Where the asymmetry is near 1, Vzz's sign and axis say little.", "The remaining notes are on the crystal's structure and ground state.", "At its size, the gap in r²SCAN+rVV10 is typically 20 to 40% too narrow, by our tests, and can be under half the real one."]}, "run_times": {"this_property": ["r²SCAN+rVV10 single point with electric field gradients (52 atoms, 45 k-points): 2.0 min on 16 vCPUs (AMD EPYC).", "r²SCAN+rVV10 single point (52 atoms, 45 k-points): 5.2 min on 16 vCPUs (Intel Xeon).", "Together these used 1.9 vCPU-hours."]}}